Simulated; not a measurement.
{"formula": "HfPdCuAl", "space_group": "F-43m", "property": "Bader charges", "method": {"name": "r²SCAN, with Bader's analysis of the density", "program": "our DFT code", "known_error": "In our tests on over 100 crystals, our DFT code's and VASP's mean charges of an element differed by 0.01 e in the median, and by about 0.3 e at most, in perchlorates, where our DFT code's match a calculation with all the electrons."}, "notes": ["A Bader charge is not an oxidation state: in a salt it's usually smaller, and in an alloy it also counts how the atoms share the space.", "Our own script averages the atoms' charges, and gives any maximum of the density on a bond between two like atoms of a non-metal or metalloid to those atoms.", "Electrons between the atoms, as in an electride, count as an atom's unless the density has a maximum there.", "The values leave out spin–orbit coupling."], "values": {"mean_charges_e": {"Hf": 1.63, "Pd": -1.88, "Cu": -0.86, "Al": 1.11}, "mean_basin_volumes_Å3": {"Hf": 13.3, "Pd": 22.4, "Cu": 16.1, "Al": 10.3}}, "structure": {"cell": {"a": 6.285}, "sites": [["Hf", "4a", 0, 0, 0], ["Pd", "4c", 0.25, 0.25, 0.25], ["Cu", "4d", 0.75, 0.75, 0.75], ["Al", "4b", 0.5, 0.5, 0.5]], "relaxed_in": "r²SCAN", "starting_structure": "a calculated one from the Alexandria database"}, "ground_state": {"method": "r²SCAN", "program": "our DFT code", "energy_above_hull_meV_per_atom": 15, "magnetic_order": "none"}, "run_times": {"this_property": ["Our DFT code, r²SCAN single point with Bader charges (4 atoms, 15×15×15 k-mesh): 21 s on 4 vCPUs (Intel Xeon)."]}}